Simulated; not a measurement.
{"formula": "TlAgV2O6", "space_group": "C2/c", "property": "Seebeck coefficient against doping and temperature", "of": {"carriers": "electrons"}, "method": {"name": "Boltzmann equation at a constant relaxation time, on HSE06's bands with spin–orbit coupling, as our own script fitted them to its levels and r²SCAN's", "program": "The DFT code and BoltzTraP2 26.3.1", "known_error": "In our only tests with gaps over 1 eV in r²SCAN, on three oxides and TiCoSb, whose gaps reach 2.2 eV, it fell short of all 14 measured coefficients, typically by a third."}, "notes": ["BoltzTraP2 interpolated the bands from 84 k-points that symmetry leaves distinct, and misses further points near the edges by about 3 meV.", "Each mass is that of one parabolic band with as many electrons and the same conductivity or Seebeck coefficient.", "The values without an axis are for grains of all orientations side by side. In so low a symmetry the axes are the conductivity's principal ones, which are found anew at each doping and temperature.", "While one sign of carrier conducts, the coefficient depends on how the relaxation time changes with energy, and not on its length. The second set of values has scattering in proportion to the density of states, which in doped crystals missed measurements by more, nearly always falling short, and sometimes had the wrong sign.", "Doping only moves the Fermi level in the static crystal's bands, which is crude at 10²¹ per cm³. Phonon drag and polarons are left out, and whether the crystal can be so doped or so heated isn't calculated.", "The remaining notes are on the crystal's structure and ground state.", "r²SCAN puts Cu's and Ag's filled d levels too high, so such a compound's gap is typically 0.8 to 1.5 eV too narrow, and can close."], "caution": "Some of these results are doubtful; see the notes after them.", "structure": {"cell": {"a": 10.743, "b": 10.184, "c": 5.839, "beta": 103.48}, "sites": [["Tl", "4e", 0, 0.2142, 0.25], ["Ag", "4e", 0, 0.6063, 0.25], ["V", "8f", 0.2139, 0.0822, 0.7834], ["O", "8f", 0.127, 0.4234, 0.1501], ["O", "8f", 0.1553, 0.0115, 0.0198], ["O", "8f", 0.1628, 0.2339, 0.7308]], "relaxed_in": "r²SCAN", "starting_structure": "a measured one from the Crystallography Open Database"}, "values": {"net_doping_per_cm3": [1e+18, 1e+19, 1e+20, 1e+21], "seebeck_coefficient_microvolt_per_K": {"300 K": [-780, -581, -383, -181], "600 K": [-826, -627, -429, -229], "900 K": [-857, -659, -460, -262]}, "seebeck_coefficient_with_scattering_by_density_of_states_microvolt_per_K": {"300 K": [-790, -591, -394, -202], "600 K": [-843, -644, -446, -247], "900 K": [-874, -676, -478, -279]}, "seebeck_coefficient_by_axis_microvolt_per_K": {"best conducting": {"300 K": [-773, -574, -375, -170], "600 K": [-808, -609, -411, -215], "900 K": [-878, -679, -482, -288]}, "second": {"300 K": [-787, -588, -390, -194], "600 K": [-846, -648, -449, -245], "900 K": [-836, -637, -438, -234]}, "third": {"300 K": [-790, -591, -393, -192], "600 K": [-829, -631, -432, -232], "900 K": [-849, -650, -452, -251]}}, "conductivity_over_relaxation_time_1e18_per_ohm_m_s": {"300 K": [0.0027, 0.027, 0.27, 2.5], "600 K": [0.0019, 0.019, 0.19, 1.8], "900 K": [0.0016, 0.016, 0.16, 1.5]}, "conductivity_over_relaxation_time_by_axis_1e18_per_ohm_m_s": {"best conducting": {"300 K": [0.0042, 0.042, 0.42, 3.8], "600 K": [0.0027, 0.027, 0.27, 2.5], "900 K": [0.0022, 0.022, 0.22, 2.2]}, "second": {"300 K": [0.0026, 0.026, 0.26, 2.4], "600 K": [0.0021, 0.021, 0.21, 2.0], "900 K": [0.0018, 0.018, 0.18, 1.7]}, "third": {"300 K": [0.0013, 0.013, 0.13, 1.2], "600 K": [0.00098, 0.0098, 0.097, 0.93], "900 K": [0.00081, 0.0081, 0.08, 0.77]}}, "fermi_level_above_the_conduction_band_bottom_eV": {"300 K": [-0.19, -0.13, -0.07, 0.0], "600 K": [-0.42, -0.3, -0.18, -0.05], "900 K": [-0.66, -0.48, -0.3, -0.11]}, "conductivity_mass_in_electron_masses": {"300 K": [10, 10, 11, 11], "600 K": [15, 15, 15, 16], "900 K": [18, 18, 18, 18]}, "seebeck_mass_in_electron_masses": {"300 K": [9.2, 9.2, 9.1, 8.1], "600 K": [6.5, 6.5, 6.5, 6.2], "900 K": [5.6, 5.6, 5.6, 5.4]}, "highest_power_factor_over_relaxation_time_1e10_W_per_m_K2_s": {"300 K": 8.1, "600 K": 9.6, "900 K": 11}, "doping_at_that_power_factor_per_cm3": {"300 K": 9e+20, "600 K": 1e+21, "900 K": 1e+21}, "seebeck_coefficient_at_that_power_factor_microvolt_per_K": {"300 K": -195, "600 K": -229, "900 K": -262}, "gap_of_these_bands_eV": 3.54}, "ground_state": {"method": "r²SCAN", "program": "dft", "energy_above_hull_meV_per_atom": 0, "magnetic_order": "none"}, "notes_on_the_results": {"notes": ["The electrons are so heavy that they may hop rather than move in bands, which the calculation assumes.", "The bands are r²SCAN's, corrected by a fit to HSE06's own levels at 36 k-points. Near the edges the fit misses a point that is left out of it by about 6 meV, on average.", "The bands have a gap of 3.54 eV, against a gap of 2.35 eV in r²SCAN with spin–orbit coupling.", "Within 0.3 eV of their bottom, the conduction bands have minima at a point near k = (0.65, 0.02, 0.38) (2 valleys), at a point near k = (0.54, 0, −0.21) (2 valleys), at a point near k = (0.58, 0, −0.49) (2 valleys, 0.05 eV higher), at a point near k = (0.96, 0, −0.39) (2 valleys, 0.16 eV higher) and further off at other points. Here k is in the reciprocal axes of the conventional cell. Near the valence band's top the fit misses one of HSE06's own levels by 32 meV. Valleys with a barrier of under 15 meV between them count as one.", "The highest power factor is sought among the dopings of 10¹⁷ to 10²¹ per cm³ that give the coefficient the carriers' own sign, and leave the Fermi level within 0.5 eV of the gap. At 600 and 900 K it is still rising at one of those limits."]}, "run_times": {"this_property": ["r²SCAN+SOC single point with band energies, 4 runs (20 atoms, 36 k-points): from 10 s (bands at 6 k-points) to 41 s (bands at 74 k-points) on 16 vCPUs (AMD EPYC), summing to 88 s.", "Gaussian-process model of a hybrid's correction to the bands, 3 runs: 1 to 3 s each on 4 vCPUs (AMD EPYC), summing to 5 s.", "HSE06+SOC single point with band energies, 3 runs (20 atoms, 12 k-points, light settings): from 96 s to 2.9 min (both of those: bands at 9 k-points) on 32 vCPUs (Intel Xeon), summing to 7.2 min.", "BoltzTraP2, band interpolation and Boltzmann transport (20 atoms, 18 bands, 84 irreducible k-points): 8 s on 4 vCPUs (AMD EPYC).", "BoltzTraP2, band interpolation and search for valleys (20 atoms, 18 bands, 84 irreducible k-points): 3 s on 4 vCPUs (AMD EPYC).", "Together these used 4.2 vCPU-hours."]}}